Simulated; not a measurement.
{"property": "binding energies and charge levels of a defect pair", "host": "bulk 2H-WSe₂", "formula": "WSe2", "space_group": "P6_3/mmc", "defect": "Cl on a site of Se next to N on a site of Se", "symbol": "Cl_Se–N_Se", "method": "The defects' values and the gaps are calculated by DFT, and not measured. The main ones are the hybrid HSE06's, with r²SCAN's beside them where those were obtained. The program is the DFT code, a plane-wave PAW code, at 420 eV, with one mean-value k-point in each supercell. In every functional the cell is held at the measured lattice, and the host's sites and the distances between them are r²SCAN's. At each charge r²SCAN relaxed many starts in the small cell (sites, bonds made or broken, spins and random moves), and the best of those in the main cell. HSE06 then relaxed the best few at the charges that might be stable, with further starts where a carrier might settle on one atom. Charged cells have Kumagai and Oba's correction (Phys. Rev. B 89, 195205), by our own code, with the static permittivity. Band edges are the perfect crystal's in the same functional, a hybrid's from a coarse mesh plus r²SCAN's change to a fine one, and they aren't shifted to the measured gap. As a check of the size, r²SCAN's lowest structures were relaxed again in the large cell. There is no spin–orbit coupling, dispersion term or vibrational energy. Each run's spin is collinear and fixed. Open shells with no net spin were tried only on dangling bonds in a covalent crystal, or where some moments had turned over by themselves. Holes on separate anions were mostly tried only with parallel spins, so their net spin is undecided.", "known_error": "Against 60 measured levels of pairs, most of them in Si and none a deep one in an oxide, this method's HSE06 missed by 0.09 eV on average and by at most 0.42, so close levels or spins may be in the wrong order, and 14 of the 60 came out metastable or at or beyond a band's edge. Against 18 measured binding energies HSE06 missed by 0.21 eV on average and by at most 0.74, nearly always binding too strongly. Other functionals' values weren't checked against measurements. Levels in wide-gap oxides and nitrides are probably less sure, since they move with the share of exact exchange. The large cell moved about 95% of r²SCAN's levels and bindings by 0.09 eV or less, though it tends to move a layered host's further. Searching 61 defects again, with three times the random moves, found a lower state in HSE06 for 5 of them, by 0.2 to 0.5 eV, and at 7 of 183 stable charges.", "definitions": "The two parts are nearest neighbours of their kinds of site, and an interstitial lies beside its partner or on an atom beside it. A binding energy is the separate parts' energy less the pair's, so it's positive where they attract. At a fixed charge the parts share it in the cheapest way that their counted states allow, which may leave a hole (h⁺) or an electron (e⁻) to the crystal. At a given Fermi level each has its own stable charge, and electrons come and go at that level. A neutral defect is the lowest of its neutral state and its charged ones with their carriers given to the crystal, at the band's edge or self-trapped. Each charge has the lowest sites, shape and spin that were found for it, so a level may join states on unlike sites. Levels are thermodynamic. Stable charges, structures and unlabelled values are HSE06's. A level at or just beyond an edge is of a localised state, and may lie inside the real gap, above all where HSE06's is too narrow. Another functional's values are for the same charges, from its own valence band, and may lie outside its own gap. They're left out where no such state was obtained in it, or its lowest isn't counted. A state isn't counted if a carrier has over 30% of its weight spread on the far half of the atoms, so shallow, hydrogen-like levels are missing, and such a donor or acceptor shows as charged across the gap. Nor is one in which the host breaks down at an extreme charge, by joining its anions with more holes than the parts bring or by further atoms leaving their sites, though most that have a milder charge's shape do count, as do most pairs with v_O at +2. Such states weren't searched in full. A state's energy is its cell's less the perfect cell's, with its electrons exchanged at the valence band's top and no reservoir for its atoms. Its nearest atoms are in Å from its middle. An atom's moment is the spin in its share of the cell, which can be a neighbour's dangling bond's. A small v is a vacancy.", "notes_with_values_in_HSE06_unless_they_name_another_method": [], "band_gap_eV": {"HSE06": 1.45, "r2SCAN": 1.1}, "binding_energies": {"at_fixed_charge": [{"reaction": "Cl_Se(+1) + N_Se(-1) → Cl_Se–N_Se(0)", "binding_eV": {"HSE06": 0.74, "r2SCAN": 0.73, "r2SCAN_in_the_large_cell": 0.71}}], "by_fermi_level_in_HSE06": [{"fermi_level": "the valence band's top", "reaction": "Cl_Se(+1) + N_Se(0) + e⁻ → Cl_Se–N_Se(0)", "binding_eV": {"HSE06": 0.38}}, {"fermi_level": "mid-gap", "reaction": "Cl_Se(+1) + N_Se(-1) → Cl_Se–N_Se(0)", "binding_eV": {"HSE06": 0.74}}, {"fermi_level": "the conduction band's bottom", "reaction": "Cl_Se(0) + N_Se(-1) → Cl_Se–N_Se(0) + e⁻", "binding_eV": {"HSE06": 0.54}}], "between_neutral_defects_in_HSE06": {"binding_eV": {"HSE06": 1.64}, "with_their_carriers_in_the_crystal": []}}, "stable_charges_in_HSE06": [0], "charge_transition_levels": [], "parts_alone": {"Cl_Se": {"stable_charges_in_HSE06": [1, 0], "charge_transition_levels": [{"transition": "(+1/0)", "above_valence_band_eV": {"HSE06": 1.25}, "below_conduction_band_in_HSE06_eV": 0.2}], "levels_at_or_just_beyond_an_edge_in_HSE06": [{"transition": "(0/-1)", "above_valence_band_eV": {"HSE06": 1.5}, "below_conduction_band_in_HSE06_eV": -0.05}]}, "N_Se": {"stable_charges_in_HSE06": [0, -1], "charge_transition_levels": [{"transition": "(0/-1)", "above_valence_band_eV": {"HSE06": 0.35, "r2SCAN": 0.23, "r2SCAN_in_the_large_cell": 0.21}, "below_conduction_band_in_HSE06_eV": 1.09}], "levels_at_or_just_beyond_an_edge_in_HSE06": [{"transition": "(+1/0)", "above_valence_band_eV": {"HSE06": -0.05, "r2SCAN": -0.1, "r2SCAN_in_the_large_cell": -0.08}, "below_conduction_band_in_HSE06_eV": 1.5}]}}, "states": [{"method": "HSE06", "charge": 2, "stable_for_fermi_levels_eV": null, "net_spin_μB": 0, "structure": "One N lies 0.76 Å from a 3-fold site of Se, with 3 W at 1.99 Å. One Cl lies on a 3-fold site of Se, with 3 W at 2.45 to 2.49 Å. Those two atoms are 3.27 Å apart.", "energy_eV": {"HSE06": 9479.011}, "of_which_Kumagai_Oba_correction_eV": 0.122}, {"method": "HSE06", "charge": 1, "stable_for_fermi_levels_eV": null, "net_spin_μB": 1, "structure": "One Cl lies on a 3-fold site of Se, with 3 W at 2.52 Å and 1 N at 2.71 Å. One N lies 0.80 Å from a 3-fold site of Se, with 3 W at 1.98 to 1.99 Å. Those two atoms are 2.71 Å apart. Its largest moments, in μB, are 0.10 on N.", "energy_eV": {"HSE06": 9478.478}, "of_which_Kumagai_Oba_correction_eV": -0.027}, {"method": "HSE06", "charge": 0, "stable_for_fermi_levels_eV": [0.0, 1.45], "net_spin_μB": 0, "structure": "One Cl lies on a 3-fold site of Se, with 3 W at 2.52 Å and 1 N at 2.72 Å. One N lies 0.79 Å from a 3-fold site of Se, with 3 W at 1.99 Å. Those two atoms are 2.72 Å apart.", "energy_eV": {"HSE06": 9478.415}, "of_which_Kumagai_Oba_correction_eV": 0, "nearest_atoms": ["Cl 0.00 0.00 1.36", "N 0.00 0.00 -1.36", "W 1.53 -0.88 -0.44", "W -1.53 -0.88 -0.44", "W 0.00 1.76 -0.44", "Se 1.62 2.83 1.18", "Se -3.27 -0.01 1.18", "Se 3.26 -0.02 1.18", "Se -1.64 -2.82 1.18", "Se -1.62 2.84 1.18", "Se 1.65 -2.82 1.18", "Se 3.20 -0.03 -2.12", "Se 1.58 2.78 -2.12", "Se -1.62 -2.76 -2.12", "Se -3.20 -0.03 -2.12", "Se 1.62 -2.76 -2.12", "Se -1.58 2.79 -2.12"], "next_state_found": {"method": "HSE06", "higher_by_eV": {"HSE06": 0.26}, "net_spin_μB": 0, "structure": "One Cl lies on a 3-fold site of Se, with 3 W at 2.45 to 2.50 Å. One N lies 0.72 Å from a 3-fold site of Se, with 3 W at 1.99 to 2.02 Å. Those two atoms are 3.25 Å apart."}}], "search": {"charges_tried": [-2, -1, 0, 1, 2], "r2SCAN_relaxations_in_the_small_cell": 227, "r2SCAN_relaxations_in_the_main_cell": 15, "HSE06_relaxations": 5}, "host_crystal": {"lattice": "measured (Schutte et al., Journal of Solid State Chemistry, 1987, doi:10.1016/0022-4596(87)90057-0), with the atoms relaxed in r²SCAN", "primitive_cell_Å": ["3.2820 0.0000 0.0000", "-1.6410 2.8423 0.0000", "0.0000 0.0000 12.9600"], "atoms_Å": ["W 0.0000 1.8949 3.2400", "W 1.6410 0.9474 9.7200", "Se 0.0000 1.8949 8.0526", "Se 1.6410 0.9474 4.9074", "Se 1.6410 0.9474 1.5726", "Se 0.0000 1.8949 11.3874"], "static_permittivity_in_r2SCAN_xx_yy_zz": [14.7, 14.7, 6.8], "supercells": {"small": {"atoms": 72, "nearest_image_Å": 11.4}, "main": {"atoms": 120, "nearest_image_Å": 13.1, "matrix": [[0, -4, 0], [1, 0, 1], [-5, -3, 0]], "k_point": [0.23, 0.27, 0.25]}, "large": {"atoms": 240, "nearest_image_Å": 18.3}}}, "run_times": ["search of many r²SCAN relaxations, four at a time, in the small cell, 9 runs (72 atoms): 1,687 to 2,829 s each on 16 vCPUs (AMD EPYC).", "r²SCAN relaxation, in the main cell, 22 runs: 88 to 402 s each on 8 vCPUs (AMD EPYC, Intel Xeon).", "HSE06 band edges, in the primitive cell (6 atoms): 15 s on 32 vCPUs (AMD EPYC).", "r²SCAN band edges, in the primitive cell, 2 runs (6 atoms): 6 to 10 s each on 32 vCPUs (AMD EPYC).", "HSE06 relaxation, in the main cell, 6 runs: 8 to 16 s each on one H100.", "r²SCAN relaxation, in the large cell, 3 runs: 6 to 14 s each on one H100."]}